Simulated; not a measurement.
{"material": "Ni₂In₃ on 6H-SiC(0001)", "family": "contacts to silicon carbide", "design": {"semiconductor": "6H-SiC", "face": "(0001)", "contact": "Ni2In3"}, "name": "Ni₂In₃ on 6H-SiC(0001)", "semiconductor": "6H-SiC", "semiconductor_face": "(0001)", "contact": "Ni2In3", "contact_structure": "relaxed from COD 1538148", "contact_space_group": "P-3m1", "spin": "none, so any magnetic order is left out", "terminating_element": null, "segregated_element": null, "method": "Periodic cells of alternating semiconductor and contact, each with two interfaces and its own orientation of the contact, which takes the strain. The learned potential PET-MAD chose each cell's endings and arrangement. Our DFT code then relaxed all but the semiconductor's middle in r²SCAN (PAW, 480 eV). A barrier joins r²SCAN's Fermi level to the bulk's HSE06 band edges through the electrostatic potential in that middle, with spin–orbit coupling in the valence edge. It is the named face's, and the interface energy is the mean of that face's and the opposite one's. The interface energy is against the bulk semiconductor and the strained contact, whose strain energy is the learned potential's, at the chemical potentials given, which are in the middle of any range that is left free, and against the pure element for any added atoms. That with no reservoir has each cell at the potentials that favour it least, of those that the two crystals allow. A relaxation has settled once its forces are under 0.12 eV/Å and the next step promises under 0.03 eV, or once they are under 0.35 eV/Å and two steps have gained under 0.03 eV.", "check_against_measurements": {"summary": "This method failed its comparison with measurements on such contacts. Against 8 published barriers of cleanly laid or reacted contacts on bare 6H-SiC, it was 0.39 eV off (root mean square), and 0.18 eV too high on average. Seven more, on oxygen-covered 3C-SiC, were 0.71 eV too low. Over all 15, the difference between two contacts was 0.51 eV off, which is worse than the 0.41 eV of predicting none, and had the right sign in only 12 of 23 pairs that differ by 0.2 eV or more. Most compounds, and interface energies, are unchecked. The calculated gaps are 0.11 to 0.14 eV under the measured ones in Hara's thesis (Kyoto University). So these values are this method's, and aren't known to be a real contact's.", "properties": {}}, "notes": ["on this polar face the barrier is rough, as the potential's slope in the semiconductor's middle is followed in a straight line to the face", "every interface is clean and at 0 K; the search lets the outer 3 to 4 Å of each crystal mix, which for a reactive metal can take up most or all of the contact, as that may be only 11 Å thick", "the search is short and can miss the lowest arrangement, and the barriers have no image lowering or band bending", "the k-mesh is shifted to leave out the zone's centre, so states at a band's very edge aren't sampled; a negative barrier means that the Fermi level lies in the band, and its size is rough", "VASP supplied the band edges' small steps from the k-mesh to the true extrema, and the spin–orbit shift", "the search could add or remove outer atoms, so the element that meets the contact needn't be the one that usually ends this face"], "electron_barrier_eV": 1.05, "hole_barrier_eV": 1.85, "hse06_band_gap_eV": 2.91, "interface_energy_J_per_m2": 1.55, "interface_energy_with_no_reservoir_J_per_m2": 2.08, "values_are": "means over the cells", "cells_without_a_result": 0, "barrier_standard_error_eV": 0.19, "barrier_standard_error_is": "from the 0.27 eV by which such a contact's cells usually scatter", "chemical_potentials_against_the_elements_eV": {"Si": -0.36, "C": -0.36, "Ni": -0.28, "In": -0.19}, "cells": [{"contact_face": "(10-10)", "contact_strains_percent": [5.2, 0.9], "area_angstrom2": 49.2, "formula": "C48In20Ni18Si54", "electron_barrier_eV": 0.89, "hole_barrier_eV": 2.02, "interface_energy_J_per_m2": 1.53, "rough_electron_barrier_at_the_opposite_face_eV": 1.23, "k_mesh": [6, 4, 1], "largest_force_eV_per_angstrom": 0.039, "relaxation_settled": true, "thickest_mixed_layer_angstrom": 0.0, "contact_atoms": 38, "contact_atoms_over_3.6_angstrom_from_the_semiconductors": 21, "structure_from_the_learned_potential": {"lattice_angstrom": [[0.0, 5.329, 0.0], [-9.23, 0.0, 0.0], [-3.621, 1.345, 35.65]], "species": ["In", "In", "Ni", "In", "In", "In", "Ni", "Ni", "Ni", "Ni", "Ni", "Si", "Si", "Si", "Si", "Si", "Si", "C", "C", "C", "C", "C", "C", "Si", "Si", "Si", "Si", "Si", "Si", "C", "C", "C", "C", "C", "C", "Si", "Si", "Si", "Si", "Si", "Si", "C", "C", "C", "C", "C", "C", "Si", "Si", "Si", "Si", "Si", "Si", "C", "C", "C", "C", "C", "C", "Si", "Si", "Si", "Si", "Si", "Si", "C", "C", "C", "C", "C", "C", "Si", "Si", "Si", "Si", "Si", "Si", "C", "C", "C", "C", "C", "C", "Si", "Si", "Si", "Si", "Si", "Si", "C", "C", "C", "C", "C", "C", "Si", "Si", "Si", "Si", "Si", "Si", "C", "C", "C", "C", "C", "C", "Si", "Si", "Si", "Si", "Si", "Si", "Ni", "Ni", "In", "Ni", "Ni", "In", "In", "In", "In", "Ni", "Ni", "In", "In", "In", "In", "Ni", "Ni", "In", "In", "Ni", "Ni", "In", "In", "In", "In", "Ni", "Ni"], "cartesian_positions_angstrom": [[-2.565, 3.284, -13.881], [-7.278, 4.02, -13.633], [-4.776, 4.302, -13.007], [-0.009, 1.927, -12.94], [-5.391, 1.549, -12.904], [-2.598, 5.327, -11.834], [-7.323, 2.528, -11.158], [-6.418, 5.127, -11.149], [-1.922, 2.502, -11.107], [-9.167, 0.294, -11.029], [-4.612, 3.079, -10.955], [-9.204, 2.078, -9.783], [-7.884, 4.261, -9.755], [-1.172, 4.203, -9.766], [-5.918, 1.625, -9.749], [-4.638, 4.834, -9.697], [-3.407, 1.669, -9.69], [-1.532, 4.434, -7.905], [-9.227, 1.781, -7.885], [-7.69, 4.429, -7.869], [-6.154, 1.769, -7.862], [-4.622, 4.459, -7.841], [-3.085, 1.779, -7.84], [-9.228, 0.004, -7.26], [-3.068, 5.326, -7.244], [-1.538, 2.662, -7.247], [-4.625, 2.675, -7.229], [-7.69, 2.658, -7.238], [-6.164, 5.329, -7.224], [-6.16, 5.329, -5.337], [-7.692, 2.662, -5.346], [-3.07, 5.324, -5.349], [-4.619, 2.668, -5.34], [-0.002, 0.002, -5.359], [-1.539, 2.664, -5.352], [-7.695, 4.44, -4.718], [-0.001, 1.775, -4.721], [-4.614, 4.442, -4.716], [-6.155, 1.777, -4.714], [-1.536, 4.44, -4.719], [-3.077, 1.775, -4.72], [-7.692, 4.441, -2.831], [0.0, 1.776, -2.831], [-4.615, 4.441, -2.831], [-6.153, 1.776, -2.831], [-1.538, 4.441, -2.831], [-3.077, 1.776, -2.831], [0.0, 3.553, -2.204], [-1.538, 0.888, -2.204], [-6.153, 3.553, -2.204], [-7.692, 0.888, -2.204], [-3.077, 3.553, -2.204], [-4.615, 0.888, -2.204], [0.0, 3.553, -0.317], [-1.538, 0.888, -0.317], [-6.153, 3.553, -0.317], [-7.692, 0.888, -0.317], [-3.077, 3.553, -0.317], [-4.615, 0.888, -0.317], [-6.153, 5.329, 0.314], [-7.692, 2.664, 0.314], [-3.077, 5.329, 0.314], [-4.615, 2.664, 0.314], [0.0, 0.0, 0.314], [-1.538, 2.664, 0.314], [-6.153, 5.329, 2.206], [-7.692, 2.664, 2.206], [-3.077, 5.329, 2.206], [-4.615, 2.664, 2.206], [0.0, 0.0, 2.206], [-1.538, 2.664, 2.206], [0.0, 3.553, 2.831], [-1.538, 0.888, 2.831], [-6.153, 3.553, 2.831], [-7.692, 0.888, 2.831], [-3.077, 3.553, 2.831], [-4.615, 0.888, 2.831], [0.002, 3.554, 4.724], [-1.538, 0.891, 4.72], [-6.153, 3.55, 4.729], [-7.691, 0.888, 4.724], [-3.078, 3.554, 4.724], [-4.616, 0.888, 4.724], [-7.69, 4.442, 5.348], [0.001, 1.776, 5.341], [-4.617, 4.442, 5.349], [-6.153, 1.771, 5.354], [-1.538, 4.445, 5.34], [-3.078, 1.776, 5.34], [-9.23, 1.78, 7.235], [-3.076, 1.78, 7.235], [-1.538, 4.449, 7.235], [-7.69, 4.443, 7.245], [-4.618, 4.443, 7.246], [-6.154, 1.765, 7.26], [-1.538, 2.673, 7.834], [-7.696, 2.672, 7.861], [-4.612, 2.672, 7.861], [-3.081, 5.332, 7.864], [-9.225, 5.332, 7.864], [-6.154, 5.307, 7.898], [-1.542, 2.673, 9.724], [-7.704, 2.666, 9.766], [-4.606, 2.666, 9.767], [-3.076, 0.006, 9.774], [-0.004, 0.007, 9.774], [-6.157, 5.266, 9.797], [-6.155, 1.742, 10.265], [-1.539, 4.46, 10.352], [-0.008, 1.783, 10.354], [-3.071, 1.782, 10.354], [-4.557, 4.413, 10.534], [-7.754, 4.411, 10.536], [-1.529, 2.827, 11.866], [-6.153, 0.129, 11.906], [-6.15, 2.663, 12.796], [-8.295, 4.135, 12.9], [-4.008, 4.141, 12.902], [-3.42, 1.377, 13.052], [-8.876, 1.369, 13.059], [-1.536, 4.402, 13.979], [-6.152, 5.068, 14.397], [-3.667, 0.206, 15.378], [-8.623, 0.212, 15.409], [-3.926, 2.936, 15.534], [-8.401, 2.945, 15.536], [-6.177, 1.411, 16.796], [-1.541, 1.401, 16.646], [-6.166, 4.101, 16.814], [-1.541, 4.106, 16.653], [-8.517, 4.835, 17.942], [-3.807, 4.876, 17.893], [-6.104, 0.286, 19.216], [-1.588, 0.313, 19.298], [-6.181, 3.008, 19.246], [-1.552, 3.036, 19.272], [-8.442, 1.414, 20.258], [-3.889, 1.443, 20.341], [-8.509, 4.118, 20.458], [-3.892, 4.171, 20.364]]}, "structure_relaxed_in_r2scan": {"lattice_angstrom": [[0.0, 5.329, 0.0], [-9.23, 0.0, 0.0], [-3.613, 1.361, 35.613]], "species": ["In", "In", "Ni", "In", "In", "In", "Ni", "Ni", "Ni", "Ni", "Ni", "Si", "Si", "Si", "Si", "Si", "Si", "C", "C", "C", "C", "C", "C", "Si", "Si", "Si", "Si", "Si", "Si", "C", "C", "C", "C", "C", "C", "Si", "Si", "Si", "Si", "Si", "Si", "C", "C", "C", "C", "C", "C", "Si", "Si", "Si", "Si", "Si", "Si", "C", "C", "C", "C", "C", "C", "Si", "Si", "Si", "Si", "Si", "Si", "C", "C", "C", "C", "C", "C", "Si", "Si", "Si", "Si", "Si", "Si", "C", "C", "C", "C", "C", "C", "Si", "Si", "Si", "Si", "Si", "Si", "C", "C", "C", "C", "C", "C", "Si", "Si", "Si", "Si", "Si", "Si", "C", "C", "C", "C", "C", "C", "Si", "Si", "Si", "Si", "Si", "Si", "Ni", "Ni", "In", "Ni", "Ni", "In", "In", "In", "In", "Ni", "Ni", "In", "In", "In", "In", "Ni", "Ni", "In", "In", "Ni", "Ni", "In", "In", "In", "In", "Ni", "Ni"], "cartesian_positions_angstrom": [[-2.56, 3.309, -13.886], [-7.263, 4.002, -13.616], [-4.753, 4.312, -12.996], [-0.028, 1.949, -12.927], [-5.375, 1.544, -12.91], [-2.564, 5.322, -11.799], [-7.326, 2.506, -11.157], [-6.428, 5.117, -11.142], [-1.943, 2.52, -11.102], [-9.128, 0.323, -11.017], [-4.636, 3.107, -10.968], [-9.215, 2.092, -9.769], [-7.895, 4.244, -9.748], [-1.131, 4.201, -9.755], [-5.913, 1.628, -9.746], [-4.64, 4.841, -9.694], [-3.426, 1.682, -9.702], [-1.532, 4.437, -7.904], [-9.229, 1.779, -7.881], [-7.688, 4.424, -7.869], [-6.155, 1.765, -7.863], [-4.621, 4.458, -7.842], [-3.091, 1.779, -7.848], [-9.226, 0.002, -7.258], [-3.069, 5.328, -7.245], [-1.542, 2.663, -7.25], [-4.627, 2.674, -7.232], [-7.692, 2.655, -7.237], [-6.163, 5.326, -7.225], [-6.159, 5.328, -5.335], [-7.692, 2.661, -5.343], [-3.07, 5.326, -5.347], [-4.62, 2.667, -5.339], [-0.0, 0.001, -5.355], [-1.539, 2.664, -5.351], [-7.696, 4.439, -4.719], [-0.002, 1.774, -4.722], [-4.614, 4.442, -4.719], [-6.156, 1.776, -4.715], [-1.536, 4.44, -4.721], [-3.077, 1.776, -4.722], [-7.692, 4.441, -2.831], [0.0, 1.776, -2.831], [-4.615, 4.441, -2.831], [-6.153, 1.776, -2.831], [-1.538, 4.441, -2.831], [-3.077, 1.776, -2.831], [0.0, 3.553, -2.204], [-1.538, 0.888, -2.204], [-6.153, 3.553, -2.204], [-7.692, 0.888, -2.204], [-3.077, 3.553, -2.204], [-4.615, 0.888, -2.204], [0.0, 3.553, -0.317], [-1.538, 0.888, -0.317], [-6.153, 3.553, -0.317], [-7.692, 0.888, -0.317], [-3.077, 3.553, -0.317], [-4.615, 0.888, -0.317], [-6.153, 5.329, 0.314], [-7.692, 2.664, 0.314], [-3.077, 5.329, 0.314], [-4.615, 2.664, 0.314], [0.0, 0.0, 0.314], [-1.538, 2.664, 0.314], [-6.153, 5.329, 2.206], [-7.692, 2.664, 2.206], [-3.077, 5.329, 2.206], [-4.615, 2.664, 2.206], [0.0, 0.0, 2.206], [-1.538, 2.664, 2.206], [0.0, 3.553, 2.831], [-1.538, 0.888, 2.831], [-6.153, 3.553, 2.831], [-7.692, 0.888, 2.831], [-3.077, 3.553, 2.831], [-4.615, 0.888, 2.831], [0.001, 3.553, 4.721], [-1.539, 0.889, 4.718], [-6.154, 3.549, 4.726], [-7.691, 0.887, 4.722], [-3.079, 3.553, 4.721], [-4.616, 0.887, 4.722], [-7.69, 4.442, 5.35], [-0.0, 1.776, 5.342], [-4.618, 4.441, 5.35], [-6.154, 1.77, 5.356], [-1.539, 4.442, 5.341], [-3.078, 1.776, 5.343], [-9.232, 1.776, 7.233], [-3.076, 1.777, 7.234], [-1.539, 4.443, 7.229], [-7.69, 4.442, 7.243], [-4.618, 4.441, 7.243], [-6.155, 1.764, 7.256], [-1.539, 2.67, 7.844], [-7.696, 2.67, 7.866], [-4.613, 2.669, 7.867], [-3.08, 5.327, 7.866], [-9.229, 5.327, 7.866], [-6.154, 5.307, 7.908], [-1.54, 2.666, 9.733], [-7.702, 2.664, 9.761], [-4.606, 2.663, 9.762], [-3.073, -0.004, 9.766], [-0.006, -0.003, 9.768], [-6.155, 5.268, 9.809], [-6.155, 1.755, 10.28], [-1.54, 4.461, 10.366], [0.0, 1.768, 10.35], [-3.079, 1.767, 10.351], [-4.548, 4.408, 10.551], [-7.762, 4.407, 10.55], [-1.534, 2.784, 11.824], [-6.162, 0.16, 11.906], [-6.15, 2.672, 12.821], [-8.272, 4.147, 12.894], [-4.038, 4.159, 12.887], [-3.452, 1.388, 13.025], [-8.847, 1.382, 13.032], [-1.538, 4.432, 13.916], [-6.156, 5.073, 14.413], [-3.622, 0.22, 15.36], [-8.673, 0.219, 15.379], [-3.931, 2.943, 15.49], [-8.392, 2.944, 15.505], [-6.173, 1.418, 16.796], [-1.541, 1.412, 16.637], [-6.17, 4.104, 16.82], [-1.547, 4.095, 16.608], [-8.527, 4.839, 17.904], [-3.798, 4.874, 17.86], [-6.1, 0.287, 19.21], [-1.57, 0.318, 19.308], [-6.175, 3.009, 19.235], [-1.552, 3.04, 19.223], [-8.441, 1.418, 20.222], [-3.868, 1.437, 20.328], [-8.508, 4.115, 20.418], [-3.908, 4.159, 20.321]]}}, {"contact_face": "(0001)", "contact_strains_percent": [5.2, 5.2], "area_angstrom2": 73.8, "formula": "C81In36Ni29Si90", "electron_barrier_eV": 1.22, "hole_barrier_eV": 1.69, "interface_energy_J_per_m2": 1.56, "rough_electron_barrier_at_the_opposite_face_eV": 1.04, "k_mesh": [4, 4, 1], "largest_force_eV_per_angstrom": 0.103, "relaxation_settled": true, "thickest_mixed_layer_angstrom": 0.0, "contact_atoms": 65, "contact_atoms_over_3.6_angstrom_from_the_semiconductors": 43, "structure_from_the_learned_potential": {"lattice_angstrom": [[9.23, 0.0, 0.0], [-4.615, 7.993, 0.0], [1.593, 3.463, 40.958]], "species": ["In", "In", "In", "In", "In", "In", "In", "In", "Ni", "Ni", "Ni", "Ni", "Ni", "Ni", "Ni", "Ni", "Ni", "Si", "Si", "Si", "Si", "Si", "Si", "Si", "Si", "Si", "C", "C", "C", "C", "C", "C", "C", "C", "C", "Si", "Si", "Si", "Si", "Si", "Si", "Si", "Si", "Si", "C", "C", "C", "C", "C", "C", "C", "C", "C", "Si", "Si", "Si", "Si", "Si", "Si", "Si", "Si", "Si", "C", "C", "C", "C", "C", "C", "C", "C", "C", "Si", "Si", "Si", "Si", "Si", "Si", "Si", "Si", "Si", "C", "C", "C", "C", "C", "C", "C", "C", "C", "Si", "Si", "Si", "Si", "Si", "Si", "Si", "Si", "Si", "C", "C", "C", "C", "C", "C", "C", "C", "C", "Si", "Si", "Si", "Si", "Si", "Si", "Si", "Si", "Si", "C", "C", "C", "C", "C", "C", "C", "C", "C", "Si", "Si", "Si", "Si", "Si", "Si", "Si", "Si", "Si", "C", "C", "C", "C", "C", "C", "C", "C", "C", "Si", "Si", "Si", "Si", "Si", "Si", "Si", "Si", "Si", "C", "C", "C", "C", "C", "C", "C", "C", "C", "Si", "Si", "Si", "Si", "Si", "Si", "Si", "Si", "Si", "C", "C", "C", "C", "C", "C", "C", "C", "C", "Si", "Si", "Si", "Si", "Si", "Si", "Si", "Si", "Si", "Ni", "Ni", "Ni", "Ni", "In", "In", "In", "In", "In", "In", "In", "In", "Ni", "Ni", "Ni", "Ni", "In", "In", "In", "In", "Ni", "Ni", "Ni", "Ni", "In", "In", "In", "In", "In", "In", "In", "In", "Ni", "Ni", "Ni", "Ni", "In", "In", "In", "In", "Ni", "Ni", "Ni", "Ni", "In", "In", "In", "In"], "cartesian_positions_angstrom": [[2.435, 6.802, -16.218], [-2.4, 6.88, -16.143], [-0.203, 2.564, -16.001], [6.032, 3.799, -15.65], [4.613, 0.937, -15.599], [2.725, 3.643, -15.505], [0.091, 5.519, -14.848], [4.529, 7.717, -14.444], [2.764, 5.699, -13.684], [-1.358, 3.638, -13.64], [-2.925, 5.726, -13.625], [-1.26, 7.531, -13.616], [1.549, 7.745, -13.614], [5.825, 2.12, -13.555], [4.453, 4.06, -13.54], [3.225, 1.981, -13.529], [0.479, 2.03, -13.482], [7.673, 1.277, -12.529], [1.803, 0.711, -12.36], [4.527, 5.944, -12.311], [2.645, 3.712, -12.271], [4.654, 0.774, -12.264], [6.181, 3.809, -12.205], [-1.236, 5.87, -12.177], [1.257, 6.088, -12.142], [0.209, 3.797, -12.108], [7.703, 0.945, -10.542], [1.577, 0.829, -10.461], [4.588, 6.209, -10.44], [4.627, 0.873, -10.389], [3.023, 3.571, -10.38], [6.149, 3.594, -10.348], [-1.516, 6.167, -10.331], [1.528, 6.229, -10.308], [0.009, 3.56, -10.275], [3.074, 7.154, -9.833], [0.023, 1.751, -9.822], [6.171, 1.788, -9.806], [3.075, 1.772, -9.795], [-3.074, 7.067, -9.796], [4.576, 4.443, -9.758], [-0.008, 7.103, -9.7], [-1.534, 4.424, -9.667], [1.533, 4.456, -9.66], [3.081, 7.127, -7.918], [0.01, 1.758, -7.911], [6.162, 1.776, -7.907], [3.073, 1.773, -7.899], [-3.081, 7.092, -7.899], [4.602, 4.444, -7.876], [-0.006, 7.109, -7.838], [-1.54, 4.433, -7.815], [1.537, 4.449, -7.809], [4.615, 2.66, -7.254], [-4.612, 7.99, -7.254], [6.159, 0.007, -7.244], [-1.529, 2.646, -7.237], [3.065, 0.001, -7.238], [1.538, 2.655, -7.236], [3.078, 5.349, -7.232], [6.144, 5.326, -7.226], [-0.004, 5.333, -7.193], [0.0, -0.002, -5.357], [7.694, 2.655, -5.347], [6.148, 5.329, -5.341], [-1.546, 7.994, -5.348], [1.537, 2.66, -5.346], [-0.004, 5.331, -5.321], [1.541, 7.995, -5.351], [4.614, 2.663, -5.357], [3.078, 5.338, -5.345], [3.078, 7.109, -4.717], [6.153, 1.776, -4.719], [4.613, 4.441, -4.718], [-3.08, 7.105, -4.717], [0.002, 1.771, -4.717], [-1.542, 4.436, -4.715], [-0.001, 7.111, -4.716], [3.076, 1.776, -4.719], [1.54, 4.441, -4.716], [3.077, 7.105, -2.831], [6.153, 1.776, -2.831], [4.615, 4.441, -2.831], [-3.077, 7.105, -2.831], [0.0, 1.776, -2.831], [-1.538, 4.441, -2.831], [0.0, 7.105, -2.831], [3.077, 1.776, -2.831], [1.538, 4.441, -2.831], [1.538, 6.217, -2.204], [4.615, 0.888, -2.204], [3.077, 3.553, -2.204], [4.615, 6.217, -2.204], [7.692, 0.888, -2.204], [6.153, 3.553, -2.204], [-1.538, 6.217, -2.204], [1.538, 0.888, -2.204], [0.0, 3.553, -2.204], [1.538, 6.217, -0.317], [4.615, 0.888, -0.317], [3.077, 3.553, -0.317], [4.615, 6.217, -0.317], [7.692, 0.888, -0.317], [6.153, 3.553, -0.317], [-1.538, 6.217, -0.317], [1.538, 0.888, -0.317], [0.0, 3.553, -0.317], [0.0, 0.0, 0.314], [7.692, 2.664, 0.314], [6.153, 5.329, 0.314], [-1.538, 7.993, 0.314], [1.538, 2.664, 0.314], [0.0, 5.329, 0.314], [1.538, 7.993, 0.314], [4.615, 2.664, 0.314], [3.077, 5.329, 0.314], [0.0, 0.0, 2.206], [7.692, 2.664, 2.206], [6.153, 5.329, 2.206], [-1.538, 7.993, 2.206], [1.538, 2.664, 2.206], [0.0, 5.329, 2.206], [1.538, 7.993, 2.206], [4.615, 2.664, 2.206], [3.077, 5.329, 2.206], [1.538, 6.217, 2.831], [4.615, 0.888, 2.831], [3.077, 3.553, 2.831], [4.615, 6.217, 2.831], [7.692, 0.888, 2.831], [6.153, 3.553, 2.831], [-1.538, 6.217, 2.831], [1.538, 0.888, 2.831], [0.0, 3.553, 2.831], [1.538, 6.218, 4.722], [4.611, 0.893, 4.723], [3.079, 3.548, 4.723], [4.621, 6.218, 4.723], [7.695, 0.893, 4.723], [6.154, 3.553, 4.711], [-1.544, 6.218, 4.723], [1.538, 0.889, 4.732], [-0.002, 3.548, 4.723], [3.083, 7.109, 5.338], [6.153, 1.782, 5.336], [4.62, 4.438, 5.337], [-3.077, 7.11, 5.364], [0.004, 1.774, 5.364], [-1.543, 4.439, 5.336], [-0.007, 7.109, 5.337], [3.073, 1.775, 5.363], [1.538, 4.434, 5.338], [-0.009, 7.112, 7.221], [-1.548, 4.437, 7.225], [1.538, 4.432, 7.223], [6.153, 1.788, 7.225], [3.086, 7.111, 7.222], [4.624, 4.437, 7.225], [3.07, 1.774, 7.277], [0.007, 1.774, 7.278], [-3.078, 7.115, 7.278], [-0.002, 5.33, 7.817], [1.538, 7.996, 7.817], [3.077, 5.33, 7.818], [-1.536, 2.664, 7.858], [-3.077, 5.334, 7.858], [4.612, 2.664, 7.86], [1.539, 2.679, 7.922], [-1.527, 7.988, 7.921], [4.603, 7.989, 7.922], [-0.014, 5.324, 9.672], [6.152, 0.014, 9.672], [3.086, 5.323, 9.674], [7.694, 2.662, 9.757], [-3.08, 5.339, 9.758], [4.604, 2.662, 9.76], [-1.508, 7.974, 9.867], [1.538, 2.702, 9.871], [4.58, 7.978, 9.871], [-1.517, 4.456, 10.322], [6.151, 1.751, 10.323], [4.59, 4.456, 10.325], [2.972, 7.047, 10.435], [0.103, 7.046, 10.434], [1.535, 4.562, 10.434], [0.003, 1.777, 10.479], [-3.078, 7.116, 10.48], [3.069, 1.772, 10.48], [7.638, 2.696, 11.877], [6.158, 5.265, 11.877], [4.676, 2.695, 11.88], [1.542, 6.217, 12.174], [-0.607, 4.968, 12.982], [6.165, 0.712, 12.984], [3.696, 4.968, 12.987], [1.567, 0.876, 12.904], [-0.852, 2.268, 14.392], [-3.07, 6.088, 14.398], [3.962, 2.276, 14.406], [1.549, 6.215, 14.671], [3.857, 4.882, 15.636], [6.166, 0.876, 15.635], [-0.755, 4.881, 15.627], [1.546, 0.884, 15.458], [3.886, 7.561, 16.28], [6.169, 3.546, 16.371], [-0.788, 7.562, 16.274], [1.553, 3.514, 16.271], [-3.063, 6.221, 16.958], [-0.745, 2.212, 16.96], [1.556, 6.214, 17.146], [3.858, 2.214, 16.974], [3.822, 4.891, 18.156], [6.162, 0.848, 18.152], [-0.717, 4.892, 18.145], [1.557, 0.889, 18.055], [-3.063, 6.219, 19.574], [-0.733, 2.213, 19.592], [1.555, 6.197, 19.719], [3.842, 2.22, 19.61], [3.87, 4.873, 20.744], [6.181, 0.889, 20.718], [-0.765, 4.866, 20.72], [1.563, 0.892, 20.653], [3.866, 7.542, 21.41], [6.173, 3.532, 21.404], [-0.759, 7.549, 21.385], [1.556, 3.544, 21.472], [-3.051, 6.184, 22.102], [-0.701, 2.196, 22.16], [1.501, 6.166, 22.298], [3.848, 2.255, 22.188], [3.913, 4.989, 23.28], [6.146, 0.845, 23.217], [-0.853, 4.915, 23.248], [1.585, 0.78, 23.19]]}, "structure_relaxed_in_r2scan": {"lattice_angstrom": [[9.23, 0.0, 0.0], [-4.615, 7.993, 0.0], [1.647, 3.413, 40.972]], "species": ["In", "In", "In", "In", "In", "In", "In", "In", "Ni", "Ni", "Ni", "Ni", "Ni", "Ni", "Ni", "Ni", "Ni", "Si", "Si", "Si", "Si", "Si", "Si", "Si", "Si", "Si", "C", "C", "C", "C", "C", "C", "C", "C", "C", "Si", "Si", "Si", "Si", "Si", "Si", "Si", "Si", "Si", "C", "C", "C", "C", "C", "C", "C", "C", "C", "Si", "Si", "Si", "Si", "Si", "Si", "Si", "Si", "Si", "C", "C", "C", "C", "C", "C", "C", "C", "C", "Si", "Si", "Si", "Si", "Si", "Si", "Si", "Si", "Si", "C", "C", "C", "C", "C", "C", "C", "C", "C", "Si", "Si", "Si", "Si", "Si", "Si", "Si", "Si", "Si", "C", "C", "C", "C", "C", "C", "C", "C", "C", "Si", "Si", "Si", "Si", "Si", "Si", "Si", "Si", "Si", "C", "C", "C", "C", "C", "C", "C", "C", "C", "Si", "Si", "Si", "Si", "Si", "Si", "Si", "Si", "Si", "C", "C", "C", "C", "C", "C", "C", "C", "C", "Si", "Si", "Si", "Si", "Si", "Si", "Si", "Si", "Si", "C", "C", "C", "C", "C", "C", "C", "C", "C", "Si", "Si", "Si", "Si", "Si", "Si", "Si", "Si", "Si", "C", "C", "C", "C", "C", "C", "C", "C", "C", "Si", "Si", "Si", "Si", "Si", "Si", "Si", "Si", "Si", "Ni", "Ni", "Ni", "Ni", "In", "In", "In", "In", "In", "In", "In", "In", "Ni", "Ni", "Ni", "Ni", "In", "In", "In", "In", "Ni", "Ni", "Ni", "Ni", "In", "In", "In", "In", "In", "In", "In", "In", "Ni", "Ni", "Ni", "Ni", "In", "In", "In", "In", "Ni", "Ni", "Ni", "Ni", "In", "In", "In", "In"], "cartesian_positions_angstrom": [[2.393, 6.862, -16.224], [-2.411, 6.899, -16.152], [-0.161, 2.554, -16.001], [6.066, 3.786, -15.649], [4.597, 0.93, -15.582], [2.791, 3.683, -15.565], [0.087, 5.533, -14.876], [4.536, 7.698, -14.436], [2.793, 5.712, -13.67], [-1.353, 3.714, -13.599], [-2.926, 5.716, -13.612], [-1.339, 7.549, -13.619], [1.578, 7.724, -13.599], [5.84, 2.112, -13.538], [4.466, 4.041, -13.551], [3.221, 2.003, -13.532], [0.4, 2.027, -13.472], [7.665, 1.247, -12.506], [1.773, 0.75, -12.372], [4.537, 5.94, -12.304], [2.67, 3.739, -12.261], [4.639, 0.748, -12.287], [6.172, 3.801, -12.187], [-1.215, 5.878, -12.184], [1.268, 6.066, -12.122], [0.237, 3.797, -12.101], [7.7, 0.939, -10.533], [1.572, 0.83, -10.467], [4.589, 6.202, -10.433], [4.624, 0.866, -10.404], [3.026, 3.572, -10.373], [6.15, 3.593, -10.337], [-1.51, 6.157, -10.334], [1.53, 6.219, -10.288], [0.018, 3.562, -10.267], [3.074, 7.148, -9.83], [0.021, 1.753, -9.825], [6.167, 1.782, -9.814], [3.074, 1.768, -9.809], [-3.068, 7.063, -9.808], [4.579, 4.443, -9.754], [-0.006, 7.1, -9.706], [-1.53, 4.421, -9.669], [1.538, 4.451, -9.649], [3.083, 7.124, -7.909], [0.01, 1.758, -7.906], [6.158, 1.774, -7.904], [3.074, 1.771, -7.901], [-3.08, 7.09, -7.9], [4.602, 4.444, -7.868], [-0.006, 7.108, -7.837], [-1.538, 4.432, -7.812], [1.539, 4.447, -7.8], [4.613, 2.66, -7.258], [-4.611, 7.989, -7.258], [6.159, 0.006, -7.249], [-1.531, 2.645, -7.244], [3.065, -0.0, -7.246], [1.539, 2.653, -7.24], [3.079, 5.348, -7.231], [6.145, 5.325, -7.231], [-0.004, 5.332, -7.199], [0.002, -0.002, -5.355], [7.695, 2.655, -5.347], [6.149, 5.33, -5.34], [-1.546, 7.994, -5.349], [1.537, 2.659, -5.345], [-0.003, 5.332, -5.321], [1.541, 7.994, -5.35], [4.614, 2.662, -5.356], [3.079, 5.339, -5.34], [3.079, 7.11, -4.718], [6.154, 1.774, -4.722], [4.614, 4.441, -4.72], [-3.08, 7.105, -4.719], [0.002, 1.77, -4.72], [-1.541, 4.436, -4.718], [-0.001, 7.11, -4.718], [3.076, 1.774, -4.721], [1.54, 4.441, -4.718], [3.077, 7.105, -2.831], [6.153, 1.776, -2.831], [4.615, 4.441, -2.831], [-3.077, 7.105, -2.831], [0.0, 1.776, -2.831], [-1.538, 4.441, -2.831], [0.0, 7.105, -2.831], [3.077, 1.776, -2.831], [1.538, 4.441, -2.831], [1.538, 6.217, -2.204], [4.615, 0.888, -2.204], [3.077, 3.553, -2.204], [4.615, 6.217, -2.204], [7.692, 0.888, -2.204], [6.153, 3.553, -2.204], [-1.538, 6.217, -2.204], [1.538, 0.888, -2.204], [0.0, 3.553, -2.204], [1.538, 6.217, -0.317], [4.615, 0.888, -0.317], [3.077, 3.553, -0.317], [4.615, 6.217, -0.317], [7.692, 0.888, -0.317], [6.153, 3.553, -0.317], [-1.538, 6.217, -0.317], [1.538, 0.888, -0.317], [0.0, 3.553, -0.317], [0.0, 0.0, 0.314], [7.692, 2.664, 0.314], [6.153, 5.329, 0.314], [-1.538, 7.993, 0.314], [1.538, 2.664, 0.314], [0.0, 5.329, 0.314], [1.538, 7.993, 0.314], [4.615, 2.664, 0.314], [3.077, 5.329, 0.314], [0.0, 0.0, 2.206], [7.692, 2.664, 2.206], [6.153, 5.329, 2.206], [-1.538, 7.993, 2.206], [1.538, 2.664, 2.206], [0.0, 5.329, 2.206], [1.538, 7.993, 2.206], [4.615, 2.664, 2.206], [3.077, 5.329, 2.206], [1.538, 6.217, 2.831], [4.615, 0.888, 2.831], [3.077, 3.553, 2.831], [4.615, 6.217, 2.831], [7.692, 0.888, 2.831], [6.153, 3.553, 2.831], [-1.538, 6.217, 2.831], [1.538, 0.888, 2.831], [0.0, 3.553, 2.831], [1.539, 6.217, 4.717], [4.612, 0.892, 4.719], [3.079, 3.547, 4.719], [4.621, 6.218, 4.719], [7.696, 0.892, 4.719], [6.154, 3.552, 4.703], [-1.542, 6.218, 4.719], [1.539, 0.888, 4.727], [-0.001, 3.547, 4.719], [3.083, 7.109, 5.341], [6.154, 1.783, 5.337], [4.622, 4.437, 5.336], [-3.076, 7.11, 5.367], [0.005, 1.774, 5.368], [-1.544, 4.437, 5.337], [-0.005, 7.108, 5.342], [3.073, 1.774, 5.368], [1.539, 4.434, 5.341], [-0.006, 7.109, 7.216], [-1.547, 4.434, 7.22], [1.539, 4.432, 7.215], [6.155, 1.789, 7.22], [3.085, 7.11, 7.216], [4.627, 4.434, 7.218], [3.071, 1.772, 7.274], [0.009, 1.772, 7.275], [-3.075, 7.113, 7.274], [0.001, 5.328, 7.824], [1.54, 7.994, 7.824], [3.078, 5.328, 7.822], [-1.533, 2.662, 7.864], [-3.076, 5.333, 7.862], [4.612, 2.663, 7.862], [1.54, 2.682, 7.93], [-1.522, 7.984, 7.928], [4.601, 7.984, 7.93], [-0.008, 5.323, 9.671], [6.155, 0.011, 9.671], [3.085, 5.324, 9.667], [7.702, 2.659, 9.762], [-3.077, 5.339, 9.758], [4.606, 2.66, 9.758], [-1.503, 7.972, 9.868], [1.54, 2.705, 9.866], [4.581, 7.973, 9.868], [-1.505, 4.46, 10.318], [6.153, 1.738, 10.318], [4.58, 4.461, 10.316], [2.975, 7.044, 10.456], [0.106, 7.045, 10.456], [1.541, 4.56, 10.456], [0.017, 1.767, 10.486], [-3.077, 7.12, 10.48], [3.064, 1.768, 10.48], [7.648, 2.691, 11.867], [6.15, 5.273, 11.862], [4.661, 2.695, 11.864], [1.54, 6.219, 12.141], [-0.618, 4.978, 12.962], [6.149, 0.715, 12.965], [3.69, 4.972, 12.96], [1.542, 0.897, 12.889], [-0.86, 2.275, 14.394], [-3.068, 6.092, 14.391], [3.965, 2.281, 14.406], [1.545, 6.216, 14.674], [3.842, 4.892, 15.608], [6.145, 0.888, 15.609], [-0.772, 4.898, 15.601], [1.528, 0.89, 15.45], [3.884, 7.563, 16.261], [6.167, 3.547, 16.349], [-0.792, 7.566, 16.261], [1.551, 3.511, 16.256], [-3.058, 6.211, 16.955], [-0.748, 2.209, 16.96], [1.552, 6.209, 17.16], [3.873, 2.205, 16.978], [3.806, 4.893, 18.141], [6.154, 0.852, 18.142], [-0.727, 4.902, 18.13], [1.55, 0.892, 18.038], [-3.064, 6.202, 19.576], [-0.737, 2.229, 19.593], [1.549, 6.195, 19.724], [3.847, 2.22, 19.619], [3.874, 4.869, 20.732], [6.185, 0.902, 20.711], [-0.79, 4.859, 20.717], [1.558, 0.897, 20.648], [3.865, 7.544, 21.381], [6.169, 3.527, 21.417], [-0.762, 7.551, 21.369], [1.553, 3.547, 21.487], [-3.068, 6.198, 22.129], [-0.694, 2.195, 22.163], [1.496, 6.167, 22.306], [3.833, 2.249, 22.208], [3.93, 4.985, 23.272], [6.148, 0.837, 23.214], [-0.869, 4.957, 23.253], [1.579, 0.774, 23.188]]}}], "notes_on_the_results": {"notes": ["the search could add or remove atoms at the chemical potentials given, as if from a reservoir, and the interface energy includes what that gained; had the two crystals been their only source, with pure elements left over, the same cells would give 2.08 J/m², or less if those elements reacted in turn"]}, "run_times": ["structure search with the learned potential PET-MAD, 3 runs (140 to 236 atoms): 892 to 923 s each on 16 vCPUs (AMD EPYC).", "r²SCAN relaxation in our DFT code, 2 runs (140 to 236 atoms): 235 to 282 s each on 16 vCPUs (AMD EPYC, Intel Xeon).", "r²SCAN single point in our DFT code (140 atoms): 657 s on 16 vCPUs (AMD EPYC).", "r²SCAN single point in our DFT code (236 atoms): 321 s on 16 vCPUs (AMD EPYC)."]}